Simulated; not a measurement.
{"formula": "C2H6N2O", "space_group": "P2_12_12_1", "property": "effective masses", "method": {"name": "r²SCAN+rVV10 without spin–orbit coupling or phonons, as the bare bands' conductivity masses, averaged over each edge's carriers at 300 K", "program": "The DFT code and BoltzTraP2 26.3.1"}, "notes": ["A carrier's mass is the harmonic mean over directions.", "The distance to the next band is the least at one k-point, among the states within 0.1 eV of the edge.", "Coordinates of k are in the reciprocal axes of the conventional cell.", "The remaining notes are on the crystal's structure and ground state.", "In a crystal of molecules, the gap in r²SCAN+rVV10 was typically 35 to 45% narrower than by G₀W₀ in our tests."], "values": {"electron_mass_mₑ": 12, "electron_masses_by_direction_mₑ": {"along c": 7.9, "along a": 15, "along b": 16}, "electron_density_of_states_mass_mₑ": 20, "effective_density_of_conduction_states_at_300_K_per_cm3": 2.2e+21, "conduction_bottom_at": "near k = (0, 0.31, 0)", "distance_to_the_next_conduction_band_eV": 0.0, "hole_mass_mₑ": 13, "hole_masses_by_direction_mₑ": {"along b": 8.8, "along c": 10, "along a": 49}, "hole_density_of_states_mass_mₑ": 17, "effective_density_of_valence_states_at_300_K_per_cm3": 1.8e+21, "valence_top_at": "near k = (0.28, 0, 0)", "distance_to_the_next_valence_band_eV": 0.0}, "structure": {"cell": {"a": 4.953, "b": 7.721, "c": 9.24}, "sites": [["C", "4a", 0.0177, 0.0158, 0.3937], ["C", "4a", 0.2066, 0.6024, 0.0268], ["H", "4a", 0.0489, 0.663, 0.2849], ["H", "4a", 0.0492, 0.2592, 0.9276], ["H", "4a", 0.1003, 0.4438, 0.5688], ["H", "4a", 0.1972, 0.742, 0.0434], ["H", "4a", 0.1965, 0.5752, 0.9113], ["H", "4a", 0.2171, 0.0175, 0.1988], ["O", "4a", 0.1654, 0.1874, 0.8621], ["N", "4a", 0.0762, 0.0749, 0.2611], ["N", "4a", 0.1414, 0.8885, 0.458]], "relaxed_in": "r²SCAN+rVV10", "starting_structure": "a measured one from the Crystallography Open Database"}, "ground_state": {"method": "r²SCAN+rVV10", "program": "dft", "energy_above_hull_meV_per_atom": 244, "magnetic_order": "none"}, "notes_on_the_results": {"notes": ["The remaining notes are on the crystal's structure and ground state.", "Its volume ends 6% smaller than in the measured structure from which it began. The calculation leaves out thermal and zero-point expansion.", "Another structure of this formula, in space group P2_1/c, made of separate C₂H₆ON₂ molecules whose atoms are bonded differently, lies 181 meV per atom below the crystal."], "on_the_method": {"known_error": "We have no test on crystals of molecules or on bands as narrow as its electrons' and holes', whose masses depend strongly on the functional, and whose real carriers often hop as small polarons."}}, "run_times": {"this_property": ["r²SCAN+rVV10 single point with band energies, 6 runs (44 atoms, 45 k-points): from 17 s (bands at 2 k-points) to 52 s (bands at 320 k-points) on 16 vCPUs (Intel Xeon), summing to 3.5 min.", "BoltzTraP2, band interpolation and Boltzmann transport (44 atoms, 8 bands, 432 irreducible k-points): 5 s on 4 vCPUs (AMD EPYC).", "Together these used 57 vCPU-minutes."]}}